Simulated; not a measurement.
{"defect": "a vacancy of P", "passivant": "F", "place": "2.0 Å into the InP from interface 1, the upper cation-terminated (001) face of InP under Al₂O₃", "stack": "Al₂O₃ on In-terminated InP(001)", "series": ["the passivants of one P vacancy (at P89, a vacancy of P) in a stack of Al₂O₃ on In-terminated InP(001), by the passivant"], "model": "The clean cell has 262 atoms and is 11.8 × 11.8 Å in the plane. It repeats 19 Å of InP and 13 Å of amorphous Al₂O₃, with no vacuum. The cell is a periodic stack of 19 Å of InP(001), at its own r²SCAN lattice in the plane, and 13 Å of amorphous Al₂O₃, of about 3.2 g/cm³. The channel's two faces have 34 In–O and 2 In–H bonds. The film has just enough oxygen to close every shell. The learned potentials NEP89 and PET-MAD melted the film and cooled it over about 140 ps, with restraints that kept the faces' chosen bonds, the layers and a small dipole, and kept it from crystallising. It was chosen from several such quenches for a clean gap and a weak field in the channel, in r²SCAN, as Al₂O₃ on cation-terminated In₀.₅Ga₀.₅As(001), whose elements were then changed. r²SCAN made and undid 12 defects in it, to let it settle, and relaxed its atoms and its period. A real interface has many local structures, and this is only one model. The disorder of so small a cell leaves a built-in field of about 0.5 V/nm in the film, in HSE06, which shifts its levels with depth.", "method": "Plane-wave PAW DFT in our DFT code, with waves that fade out about a cutoff of 510 eV and end at 561, the one k-point (¼, ¼, ¼) and 0.01 eV of Gaussian smearing. The meta-GGA r²SCAN and the screened hybrid HSE06 each relaxed all the atoms, at a fixed lattice. The learned potential PET-MAD, which knows no charge, relaxed 78 starts of the bare defect and 57 with the passivant, and proposed their forms. Rough neutral single points, and then the relaxed states' orbitals, suggested which charges could be stable with the Fermi level between about -1.6 and 2.9 eV on HSE06's scale below. No charge past ±4 was tried, nor past ±2 in a cell that differs from the clean one only by an O atom or an added H. r²SCAN relaxed the likeliest forms, and any that were built by rule, with the charge +3, +2, +1, 0, −1, −2, −3 or −4 when bare and +2, +1, 0, −1, −2, −3 or −4 with the passivant. In each charge that the bare defect or the passivated one held, it also relaxed any new form among the lowest two that another learned potential found from those forms and 32 or more distortions. For the bare and the passivated defect that search had two rounds, whose starts and forms are counted together, repeats included. The second had more and other distortions, and handed up to twice as many forms to r²SCAN. HSE06 relaxed the lowest of them, and further starts. Each charge's lowest state was then solved again with a free spin and a search for lower electronic states. A charge counts only if it stays at the defect, and its periodic images are removed by this study's own solution of Komsa and Pasquarello's model for layered dielectrics. The single points are only of the charges that HSE06 holds. So small a cell can't show a shallow level. A layer's band edges are calculated apart, in the same functional on a k-mesh, and lined up by the potential at its inner atoms. They are the bulk material's, and lack a thin layer's confinement, though a monolayer's are those of the lone sheet. A crystal's have r²SCAN's shift from spin–orbit coupling, which nothing else has, and a glass's lie in the tails of its bands. No energy has vibrations or temperature.", "known_errors": "Against 10 measured activation energies of H₂'s reaction with dangling bonds and of the H's loss, with zero-point terms, HSE06 was 0.35 eV off on average (16% of their size). That missed our marks, but beat predicting no change between like cases. The others' mean misses were: HISS 0.36 eV (17%), r²SCAN 0.39 eV (18%). At the Si and Ge of a channel, its barriers counted from H₂ in the gas were on average 0.33 eV too low (21%), and its energies to free an H atom 0.48 eV too high (18%). Some of the measured barriers count from H₂ dissolved in the oxide, which could move that first error by 0.1 eV (6%) either way. Those are all in Si, SiGe, SiC or SiO₂, and no other material's, passivant's or step's energy was checked. r²SCAN's anharmonic X–H stretches were on average 2.6% from 12 measured ones, some of them on free surfaces. That failed our check, as it did no better between like cases than predicting no change. Against 10 measured levels of dangling bonds at Si and SiC under SiO₂, HSE06 was 0.58 eV off on average (28% of the gap). That failed our check, as it did no better between like cases than predicting no change. On Si its +1/0 levels were on average 0.31 eV too low (28%), and its 0/−1 levels 0.13 eV too high (12%). On SiC those of a C adatom over a second-layer C, which may not be the measured centre, were 2.01 eV too high (62%). Against 46 measured levels of main-group defects in bulk crystals, placed in the middle of such stacks' channels, HSE06 gave a value for 43, and was 0.13 eV off on average (7% of the gap). That missed our marks, but beat predicting no change between like cases. Against 24 measured levels of transition metals placed likewise, HSE06 was 0.18 eV off on average (13% of the gap). That passed our check. Against 9 measured levels in insulators, which are less surely assigned, HSE06 gave a value for 7, and was 0.54 eV off on average (8% of the insulator's calculated gap), mostly too low. That missed our marks, but beat predicting no change between like cases. Against 36 measured valence offsets at insulators, HSE06 was 0.73 eV off on average (36% of their size), mostly too low. That missed our marks, but beat predicting no change between like cases. HSE06's isotropic hyperfine couplings were a median of 22% from 9 measured ones. That missed our marks, but beat predicting no change between like cases. This stack's HSE06 barrier for electrons from the valence edge of InP into amorphous Al₂O₃, as a mean over its interfaces, is 0.16 eV (4%) over the median of 2 laboratories' measurements, which span 0.6 eV. A 4×4 k-mesh moved r²SCAN's formation energies of seven defects by up to 0.03 eV (about 1%) in a stack on Si that is 12 Å wide, and a Si vacancy's by 0.18 eV (about 5%) in one of 11 Å. The search for forms had one round unless the method says two, and it can miss a lower one, above all in a glass. After one round, a harder search put some charge over 0.1 eV lower in r²SCAN in 18 of 70 random defects, by 0.55 eV on average (19% of those formation energies) and up to 1.3. After two, a third round did so in 8 of 50 others, by 0.47 eV on average (23% of those formation energies) and up to 1.0. A state with fewer than two unpaired electrons had our DFT code's light search for lower electronic states, and its standard one lowered none of 180 such states. In 139 defects, VASP's r²SCAN levels on the same structures differed by 0.02 eV on average (0.8% of the first layer's HSE06 gap). In 73 cases drawn at random, a wider search from another seed found a passivated form over 0.1 eV lower in r²SCAN for 21, by up to 3.44 eV (74% of its binding energy). In 69 cases, VASP's r²SCAN binding energy on the same structures differed by 0.03 eV on average (0.5%).", "notes": ["The lone interstitial: In HSE06's charge +1 it brings the new bonds P42–F263 and In53–F263. In HSE06's charge −1 it brings the new bonds In67–F263 and In70–F263.", "At a level outside the gap of InP, one of the two charges would in time give its carrier to those bands. It stays at the defect here, since this thin cell's gap is wider or its own atoms hold it.", "Bare: In HSE06 these atoms have left their sites in the clean stack, by up to 1.7 Å: in charge +1, 0 and −1, In99. The energies and levels of such a charge include that rearrangement.", "Bare: In charge +1 the atoms ended in different forms in HSE06 and r²SCAN, so part of their difference is one of structure.", "With the passivant: In HSE06 these atoms have left their sites in the clean stack, by up to 1.6 Å: in charge +1, −1 and −2, F263 and In99; in charge 0, In99. The energies and levels of such a charge include that rearrangement.", "With the passivant: In HSE06's charge 0, −1 and −2 the stack has rebonded well beyond the defect, and an atom over 5 Å away has moved by over 1 Å. Its energy and levels include that rearrangement.", "With the passivant: In charge +1 it lies 3.2 Å into the InP from interface 1, the upper cation-terminated (001) face of InP under Al₂O₃.", "With the passivant: In charge 0 it lies 3.2 Å into the InP from interface 1, the upper cation-terminated (001) face of InP under Al₂O₃.", "Bare: In a separate study, in a cell of twice the area, charge 0 didn't stay at the defect or gave no result, so it may be bound only by the small cell.", "Bare: In HSE06's charge −1 the atoms that have moved or rebonded reach nearly or right across the cell, so that form may need its own periodic images. "], "conventions": "Edges, levels and orbitals count from each functional's own valence edge of InP, where that layer comes nearest to the bare defect, though a lone interstitial inside that layer counts from the edge at its own place. A built-in field makes that edge vary with depth, which moves any energy that changes the charge. A binding energy is what it takes to remove the passivant, and a reaction energy is negative where passivation gives energy off. An energy at an edge or at mid-gap has the Fermi level there in InP, and each defect in its lowest held charge. Atoms keep their numbers in the clean stack, added ones follow those, and z runs across the layers. Each near atom is at its periodic image nearest the defect, so a bond may cross the cell's edge. An IAO charge is an atom's charge in our DFT code's intrinsic atomic orbitals.", "band_edges_eV": {"HSE06": {"InP": {"valence": 0.0, "conduction": 1.32}, "amorphous Al₂O₃": {"valence": -1.73, "conduction": 3.7}}, "HISS": {"InP": {"valence": 0.0, "conduction": 1.7}, "amorphous Al₂O₃": {"valence": -2.2, "conduction": 4.31}}, "TASK": {"InP": {"valence": 0.0, "conduction": 1.78}, "amorphous Al₂O₃": {"valence": -1.27, "conduction": 4.85}}, "r²SCAN": {"InP": {"valence": 0.0, "conduction": 1.0}, "amorphous Al₂O₃": {"valence": -1.17, "conduction": 3.21}}, "G₀W₀ from HSE06, in the bulk crystal, on HSE06's scale, with no like correction to the defect's levels": {"known_error": "G₀W₀'s edges aren't shown to be better than the hybrids'. It has no vertex terms or vibrations, its gap of Si is 1.41 eV, or 26% over the 1.12 measured at room temperature, and a start from r²SCAN made seven crystals' gaps 6 to 15% narrower.", "InP": {"valence": -0.57, "conduction": 0.9}}}, "binding_energy_eV": {"against a free F atom": {"with both in charge +2": {"HSE06": 5.52, "HISS": 5.65, "r²SCAN": 5.71}, "with both in charge +1": {"HSE06": 4.11, "HISS": 4.27, "r²SCAN": 4.44}, "with both in charge 0": {"HSE06": 5.27, "HISS": 5.37, "r²SCAN": 5.49}, "with both in charge −1": {"HSE06": 4.6, "HISS": 4.7, "r²SCAN": 4.92}, "at the valence edge": {"HSE06": 4.92, "HISS": 4.92, "r²SCAN": 4.82}, "at mid-gap": {"HSE06": 4.73, "HISS": 4.81, "r²SCAN": 5.12}, "at the conduction edge": {"HSE06": 5.21, "HISS": 5.21, "r²SCAN": 5.48}}, "against interstitial F, as found at one place 9.1 Å into the InP": {"at the valence edge, where HSE06 gives that the charge +1": {"HSE06": 1.93, "r²SCAN": 1.86}, "at mid-gap, where HSE06 gives that the charge −1": {"HSE06": 1.78, "r²SCAN": 1.66}, "at the conduction edge, where HSE06 gives that the charge −1": {"HSE06": 1.6, "r²SCAN": 1.52}}}, "reaction_energy_at_mid-gap_eV": {"exchanging atoms with F₂ molecules": {"HSE06": -3.95, "HISS": -4.16, "r²SCAN": -4.26}, "from HF, giving off 1/2 H₂": {"HSE06": -1.05, "HISS": -1.12, "r²SCAN": -1.45}}, "effect on the gap of InP": {"bare, it has a deep level in the gap; with the passivant, it has a deep level in the gap": ["HSE06", "HISS", "TASK", "r²SCAN"]}, "lowest_held_charges_as_the_Fermi_level_rises_through_that_gap": {"bare": {"HSE06": ["+1", "0", "−1"], "HISS": ["+3", "+1", "0", "−1"], "TASK": ["+1", "0", "−1"], "r²SCAN": ["+1", "0", "−1"]}, "passivated": {"HSE06": ["+2", "0"], "HISS": ["+2", "0"], "TASK": ["+2", "0", "−1", "−2"], "r²SCAN": ["+2", "0"]}}, "charge_transition_levels_eV": {"bare": {"+3/+2, which are never the lowest together in HSE06": {"HSE06": 0.58, "HISS": 0.73, "TASK": 0.13, "r²SCAN": 0.24}, "+3/+1": {"HSE06": -0.01, "HISS": 0.14, "TASK": -0.28, "r²SCAN": -0.33}, "+2/+1, which are never the lowest together in HSE06": {"HSE06": -0.6, "HISS": -0.46, "TASK": -0.68, "r²SCAN": -0.9}, "+1/0": {"HSE06": 1.2, "HISS": 1.42, "TASK": 0.94, "r²SCAN": 0.88}, "0/−1": {"HSE06": 1.26, "HISS": 1.54, "TASK": 1.15, "r²SCAN": 0.99}}, "passivated": {"+2/+1, which are never the lowest together in HSE06": {"HSE06": 0.8}, "+2/0": {"HSE06": 0.42, "HISS": 0.62, "TASK": 0.36, "r²SCAN": 0.1}, "+1/0, which are never the lowest together in HSE06": {"HSE06": 0.04, "HISS": 0.31, "TASK": -0.32, "r²SCAN": -0.18}, "0/−1, which are never the lowest together in HSE06": {"HSE06": 1.93, "HISS": 2.22, "TASK": 1.59, "r²SCAN": 1.56}, "0/−2": {"HSE06": 1.85, "HISS": 2.11, "TASK": 1.62, "r²SCAN": 1.52}, "−1/−2, which are never the lowest together in HSE06": {"HSE06": 1.76, "HISS": 2.0, "TASK": 1.65, "r²SCAN": 1.48}}}, "agreement_of_the_functionals": {"spread_of_the_binding_energy_at_mid-gap": "0.39 eV, or 8% of HSE06's binding energy", "all_give_the_reaction_with_the_elements_one_sign": true}, "bare_at_mid-gap_in_HSE06": [{"charge": "+1", "net_spin_moment_mu_B": 0, "atoms": [{"atom": "In98", "bonds_angstrom": {"O110": 2.084, "O107": 2.119, "P90": 2.456, "In99": 2.872}, "bond_angles_degrees": [89.0, 91.9, 93.4, 100.6, 116.3, 150.6], "iao_charge": 0.68, "iao_charge_in_the_clean_stack": 0.81}, {"atom": "In84", "bonds_angstrom": {"P74": 2.483, "P75": 2.503, "P92": 2.515}, "bond_angles_degrees": [115.3, 118.7, 119.3], "iao_charge": 0.42, "iao_charge_in_the_clean_stack": 0.33}, {"atom": "In81", "bonds_angstrom": {"P94": 2.463, "P78": 2.516, "P73": 2.54}, "bond_angles_degrees": [111.4, 115.6, 129.1], "iao_charge": 0.43, "iao_charge_in_the_clean_stack": 0.33}, {"atom": "In99", "bonds_angstrom": {"O105": 2.105, "O111": 2.166, "O137": 2.17, "In98": 2.872}, "bond_angles_degrees": [84.2, 86.6, 88.1, 91.3, 107.0, 163.9], "iao_charge": 0.79, "iao_charge_in_the_clean_stack": 1.0}, {"atom": "P94", "bonds_angstrom": {"In81": 2.463, "In102": 2.532, "In86": 2.554}, "bond_angles_degrees": [90.2, 102.8, 108.9], "iao_charge_in_the_clean_stack": -0.35}, {"atom": "In97", "bonds_angstrom": {"O109": 2.042, "O107": 2.088, "O112": 2.181, "P91": 2.548}, "bond_angles_degrees": [82.7, 96.8, 106.8, 114.1, 116.5, 138.3], "iao_charge": 1.05, "iao_charge_in_the_clean_stack": 0.86}, {"atom": "P96", "bonds_angstrom": {"In104": 2.482, "In83": 2.517, "In88": 2.545}, "bond_angles_degrees": [95.1, 98.4, 102.0], "iao_charge": -0.34, "iao_charge_in_the_clean_stack": -0.31}, {"atom": "O184", "bonds_angstrom": {"Al202": 1.715, "Al143": 1.772, "Al207": 1.836}, "bond_angles_degrees": [89.7, 129.2, 134.8], "iao_charge_in_the_clean_stack": -0.9}], "distances_across_the_defect_angstrom": {"In98–In99": 2.87, "In84–In99": 3.87, "In98–In81": 4.51, "In98–In84": 4.6, "In81–In99": 4.89, "In84–In81": 5.16}, "new_bonds_angstrom": {"In97–O112": 2.18, "In98–In99": 2.87, "In99–O137": 2.17, "Al143–O184": 1.77}, "broken_bonds_angstrom": {"P94–In97": 3.56, "P96–In99": 4.15, "In99–O184": 3.58, "O112–Al143": 3.01}, "largest_move_of_a_host_atom_angstrom": {"within 5 Å": 1.57, "beyond": 1.12}, "localised_orbitals": [{"eV": 1.72, "spin": "both", "filling": 0.0, "share_on_the_near_atoms": 0.64, "largest_shares": {"In84": 0.28, "In98": 0.07, "In99": 0.07, "P75": 0.06}}, {"eV": 1.96, "spin": "both", "filling": 0.0, "share_on_the_near_atoms": 0.48, "largest_shares": {"In81": 0.2, "In84": 0.05, "P73": 0.04, "P78": 0.04}}, {"eV": 2.52, "spin": "both", "filling": 0.0, "share_on_the_near_atoms": 0.43, "largest_shares": {"In99": 0.11, "In98": 0.08, "In84": 0.06, "P90": 0.05}}], "included_correction_for_periodic_images_eV": 0.05}], "passivated_in_HSE06": [{"charge": "+2", "net_spin_moment_mu_B": 0, "atoms": [{"atom": "F263", "bonds_angstrom": {"In84": 2.211, "In81": 2.231}, "bond_angles_degrees": [138.0], "iao_charge": -0.56}, {"atom": "In101", "bonds_angstrom": {"O108": 2.095, "O235": 2.234, "P95": 2.584, "P90": 2.731}, "bond_angles_degrees": [84.3, 107.1, 111.1, 112.3, 114.9, 122.8], "iao_charge": 0.94, "iao_charge_in_the_clean_stack": 0.97}, {"atom": "O113", "bonds_angstrom": {"Al180": 1.772, "Al210": 1.868, "In98": 2.151}, "bond_angles_degrees": [92.9, 125.7, 139.1], "iao_charge": -0.89, "iao_charge_in_the_clean_stack": -0.88}], "new_bonds_angstrom": {"In81–F263": 2.23, "In84–F263": 2.21, "In98–O113": 2.15}, "broken_bonds_angstrom": {"In101–O113": 2.87}, "largest_move_of_a_host_atom_angstrom": {"within 5 Å": 1.09, "beyond": 0.47}, "included_correction_for_periodic_images_eV": 0.2}, {"charge": "+1", "net_spin_moment_mu_B": 1, "atoms": [{"atom": "F263", "bonds_angstrom": {"In81": 2.194, "In84": 2.225}, "bond_angles_degrees": [146.7], "iao_charge": -0.55}, {"atom": "P94", "bonds_angstrom": {"In81": 2.56, "In102": 2.576, "In86": 2.577}, "bond_angles_degrees": [107.7, 109.8, 123.2], "iao_charge": -0.2, "iao_charge_in_the_clean_stack": -0.35}, {"atom": "In97", "bonds_angstrom": {"O109": 2.039, "O107": 2.079, "O112": 2.141, "P91": 2.559}, "bond_angles_degrees": [84.5, 96.8, 110.4, 114.1, 118.1, 134.3], "iao_charge": 1.07, "iao_charge_in_the_clean_stack": 0.86}, {"atom": "P96", "bonds_angstrom": {"In104": 2.475, "In83": 2.517, "In88": 2.543}, "bond_angles_degrees": [95.3, 97.6, 101.0], "iao_charge": -0.33, "iao_charge_in_the_clean_stack": -0.31}, {"atom": "In99", "bonds_angstrom": {"O105": 2.107, "O137": 2.167, "O111": 2.168, "In98": 2.799}, "bond_angles_degrees": [85.1, 87.8, 89.5, 92.2, 106.4, 163.7], "iao_charge": 0.85, "iao_charge_in_the_clean_stack": 1.0}, {"atom": "O184", "bonds_angstrom": {"Al202": 1.715, "Al143": 1.768, "Al207": 1.832}, "bond_angles_degrees": [89.9, 128.7, 135.0], "iao_charge_in_the_clean_stack": -0.9}, {"atom": "O112", "bonds_angstrom": {"Al180": 1.787, "In100": 2.111, "In97": 2.141}, "bond_angles_degrees": [104.0, 117.2, 134.8], "iao_charge": -0.86, "iao_charge_in_the_clean_stack": -0.88}, {"atom": "Al143", "bonds_angstrom": {"O105": 1.736, "O162": 1.737, "O184": 1.768, "O238": 1.819}, "bond_angles_degrees": [88.1, 94.1, 104.7, 117.3, 122.3, 124.9], "iao_charge": 1.31, "iao_charge_in_the_clean_stack": 1.32}], "new_bonds_angstrom": {"In81–F263": 2.19, "In84–F263": 2.22, "In97–O112": 2.14, "In98–In99": 2.8, "In99–O137": 2.17, "Al143–O184": 1.77}, "broken_bonds_angstrom": {"P94–In97": 4.22, "P96–In99": 4.22, "In99–O184": 3.58, "O112–Al143": 3.04}, "largest_move_of_a_host_atom_angstrom": {"within 5 Å": 1.61, "beyond": 1.23}, "hirshfeld_spins": {"P94": 0.68}, "hyperfine_couplings_MHz": [{"atom": "P94", "isotope": "P-31", "isotropic": 163.5, "principal_values": [-86.0, -82.0, 658.5]}, {"atom": "In102", "isotope": "In-115", "isotropic": -99.1, "principal_values": [-106.4, -100.1, -90.8]}, {"atom": "P93", "isotope": "P-31", "isotropic": 56.5, "principal_values": [33.7, 35.3, 100.6]}, {"atom": "P77", "isotope": "P-31", "isotropic": 20.5, "principal_values": [3.1, 3.6, 54.8]}], "localised_orbitals": [{"eV": 0.68, "spin": "down", "filling": 0.0, "share_on_the_near_atoms": 0.71, "largest_shares": {"P94": 0.6}}], "included_correction_for_periodic_images_eV": 0.03}, {"charge": "0", "net_spin_moment_mu_B": 0, "atoms": [{"atom": "F263", "bonds_angstrom": {"In84": 2.212, "In81": 2.264}, "bond_angles_degrees": [151.1], "iao_charge": -0.56}, {"atom": "P94", "bonds_angstrom": {"In102": 2.527, "In81": 2.535, "In86": 2.555}, "bond_angles_degrees": [98.3, 100.9, 109.9], "iao_charge": -0.41, "iao_charge_in_the_clean_stack": -0.35}, {"atom": "In97", "bonds_angstrom": {"O109": 2.055, "O107": 2.08, "O112": 2.193, "P91": 2.543}, "bond_angles_degrees": [82.6, 97.2, 105.1, 112.4, 119.2, 137.1], "iao_charge_in_the_clean_stack": 0.86}, {"atom": "P96", "bonds_angstrom": {"In104": 2.478, "In83": 2.519, "In88": 2.551}, "bond_angles_degrees": [95.7, 98.4, 101.4], "iao_charge": -0.34, "iao_charge_in_the_clean_stack": -0.31}, {"atom": "In99", "bonds_angstrom": {"O105": 2.103, "O111": 2.172, "O137": 2.181, "In98": 2.803}, "bond_angles_degrees": [85.2, 87.1, 89.1, 93.0, 105.5, 165.1], "iao_charge": 0.84, "iao_charge_in_the_clean_stack": 1.0}, {"atom": "O184", "bonds_angstrom": {"Al202": 1.713, "Al143": 1.772, "Al207": 1.835}, "bond_angles_degrees": [90.0, 127.5, 137.0], "iao_charge_in_the_clean_stack": -0.9}, {"atom": "O112", "bonds_angstrom": {"Al180": 1.782, "In100": 2.111, "In97": 2.193}, "bond_angles_degrees": [104.3, 120.0, 131.6], "iao_charge": -0.87, "iao_charge_in_the_clean_stack": -0.88}, {"atom": "Al143", "bonds_angstrom": {"O105": 1.733, "O162": 1.745, "O184": 1.772, "O238": 1.826}, "bond_angles_degrees": [87.2, 93.5, 103.8, 117.5, 122.9, 126.0], "iao_charge": 1.32, "iao_charge_in_the_clean_stack": 1.32}], "new_bonds_angstrom": {"In8–O175": 2.44, "In81–F263": 2.26, "In84–F263": 2.21, "In97–O112": 2.19, "In98–In99": 2.8, "In99–O137": 2.18, "Al143–O184": 1.77, "O165–Al213": 2.13, "Al218–O254": 2.02, "Al220–O228": 2.02}, "broken_bonds_angstrom": {"P94–In97": 3.58, "P96–In99": 4.26, "In99–O184": 3.62, "O112–Al143": 3.04, "O132–Al152": 2.59}, "largest_move_of_a_host_atom_angstrom": {"within 5 Å": 1.63, "beyond": 1.1}, "included_correction_for_periodic_images_eV": -0.03, "near_atoms_angstrom": {"F263": [0.0, 0.0, 0.0], "In84": [1.56, 1.44, -0.62], "In81": [-1.54, -1.58, -0.49], "In99": [0.61, 0.76, 2.88], "In98": [1.74, -1.74, 2.31], "P78": [-2.91, 0.02, -1.9], "P73": [0.08, -2.97, -1.9], "P75": [0.02, 2.99, -1.87], "P74": [3.06, -0.08, -1.93], "In67": [-1.4, 1.45, -3.36], "In66": [1.55, -1.53, -3.4], "O105": [0.12, 2.81, 2.95], "P96": [-2.76, 2.8, 1.24], "P94": [-2.65, -3.1, 1.21], "P92": [3.11, 2.78], "O107": [0.29, -2.8, 3.47], "O111": [-0.49, -0.15, 4.52], "In88": [-4.29, 1.48, -0.31], "In83": [-1.62, 4.36], "In100": [1.44, 4.29, 2.1], "O137": [2.15, 1.26, 4.33], "In102": [-4.25, -1.76, 2.64], "Al143": [-0.55, 3.43, 4.41], "In97": [-0.24, -4.8, 3.24], "P91": [-0.04, -5.88, 0.95], "In86": [-4.29, -4.28, -0.36], "Al202": [-0.84, 0.74, 5.98], "O184": [-1.37, 2.3, 5.49], "In104": [-4.41, 4.46, 2.06], "O238": [0.9, 3.6, 5.52], "O162": [-1.96, 4.45, 4.55], "O112": [1.41, 5.65, 3.72], "O109": [-1.51, -4.91, 4.86], "Al207": [-2.32, 3.68, 6.23], "Al180": [2.68, -5.66, 4.86]}}, {"charge": "−1", "net_spin_moment_mu_B": 1, "atoms": [{"atom": "F263", "bonds_angstrom": {"In81": 2.114, "In99": 2.327}, "bond_angles_degrees": [152.0], "iao_charge": -0.57}, {"atom": "In84", "bonds_angstrom": {"P74": 2.575, "P75": 2.604, "P92": 2.611, "In99": 3.202}, "bond_angles_degrees": [82.6, 104.6, 108.1, 110.2, 118.4, 127.0], "iao_charge": 0.2, "iao_charge_in_the_clean_stack": 0.33}, {"atom": "P94", "bonds_angstrom": {"In81": 2.493, "In102": 2.513, "In86": 2.515}, "bond_angles_degrees": [97.7, 101.9, 103.0], "iao_charge": -0.41, "iao_charge_in_the_clean_stack": -0.35}, {"atom": "In97", "bonds_angstrom": {"O109": 2.064, "O107": 2.068, "O112": 2.189, "P91": 2.539}, "bond_angles_degrees": [82.7, 97.1, 104.7, 111.4, 118.5, 138.4], "iao_charge": 1.03, "iao_charge_in_the_clean_stack": 0.86}, {"atom": "P96", "bonds_angstrom": {"In104": 2.468, "In83": 2.516, "In88": 2.546}, "bond_angles_degrees": [96.7, 98.5, 101.3], "iao_charge": -0.32, "iao_charge_in_the_clean_stack": -0.31}, {"atom": "In99", "bonds_angstrom": {"O105": 2.136, "O111": 2.227, "F263": 2.327, "O137": 2.37, "In98": 2.801, "In84": 3.202}, "iao_charge": 0.86, "iao_charge_in_the_clean_stack": 1.0}, {"atom": "O184", "bonds_angstrom": {"Al202": 1.713, "Al143": 1.774, "Al207": 1.832}, "bond_angles_degrees": [90.4, 125.6, 138.5], "iao_charge_in_the_clean_stack": -0.9}, {"atom": "O112", "bonds_angstrom": {"Al180": 1.778, "In100": 2.111, "In97": 2.189}, "bond_angles_degrees": [104.6, 121.0, 129.8], "iao_charge": -0.87, "iao_charge_in_the_clean_stack": -0.88}], "new_bonds_angstrom": {"In8–O175": 2.46, "In81–F263": 2.11, "In84–In99": 3.2, "In97–O112": 2.19, "In98–In99": 2.8, "In99–O137": 2.37, "In99–F263": 2.33, "Al143–O184": 1.77, "O165–Al213": 2.14, "Al218–O254": 2.03, "Al220–O228": 2.02}, "broken_bonds_angstrom": {"P94–In97": 3.54, "P96–In99": 4.11, "In99–O184": 3.75, "O112–Al143": 3.04, "O132–Al152": 2.61}, "largest_move_of_a_host_atom_angstrom": {"within 5 Å": 1.6, "beyond": 1.11}, "hirshfeld_spins": {"In84": 0.33, "In98": 0.1, "In99": 0.08, "P75": 0.07}, "hyperfine_couplings_MHz": [{"atom": "In84", "isotope": "In-115", "isotropic": 3666.4, "principal_values": [3564.8, 3571.8, 3862.6]}, {"atom": "In98", "isotope": "In-115", "isotropic": 1484.9, "principal_values": [1447.9, 1450.0, 1556.9]}, {"atom": "In99", "isotope": "In-115", "isotropic": -555.0, "principal_values": [-590.2, -583.1, -491.7]}, {"atom": "P75", "isotope": "P-31", "isotropic": 194.8, "principal_values": [170.7, 173.7, 240.2]}], "localised_orbitals": [{"eV": 1.21, "spin": "up", "filling": 1.0, "share_on_the_near_atoms": 0.62, "largest_shares": {"In84": 0.27, "In98": 0.1, "P75": 0.08, "In99": 0.07}}, {"eV": 2.08, "spin": "down", "filling": 0.0, "share_on_the_near_atoms": 0.5, "largest_shares": {"In84": 0.23, "In98": 0.08, "P75": 0.06, "P92": 0.06}}], "included_correction_for_periodic_images_eV": 0.02}, {"charge": "−2", "net_spin_moment_mu_B": 0, "atoms": [{"atom": "F263", "bonds_angstrom": {"In81": 2.129, "In99": 2.259}, "bond_angles_degrees": [140.2], "iao_charge": -0.56}, {"atom": "P94", "bonds_angstrom": {"In81": 2.491, "In86": 2.51, "In102": 2.513}, "bond_angles_degrees": [98.6, 99.8, 103.3], "iao_charge": -0.41, "iao_charge_in_the_clean_stack": -0.35}, {"atom": "In97", "bonds_angstrom": {"O107": 2.051, "O109": 2.069, "O112": 2.167, "P91": 2.534}, "bond_angles_degrees": [83.0, 96.4, 105.1, 110.8, 118.8, 138.8], "iao_charge": 1.03, "iao_charge_in_the_clean_stack": 0.86}, {"atom": "P96", "bonds_angstrom": {"In104": 2.469, "In83": 2.517, "In88": 2.542}, "bond_angles_degrees": [98.3, 98.3, 101.9], "iao_charge": -0.33, "iao_charge_in_the_clean_stack": -0.31}, {"atom": "In99", "bonds_angstrom": {"O105": 2.166, "F263": 2.259, "O111": 2.31, "In98": 2.754, "In84": 2.962}, "iao_charge": 0.8, "iao_charge_in_the_clean_stack": 1.0}, {"atom": "O184", "bonds_angstrom": {"Al202": 1.712, "Al143": 1.775, "Al207": 1.825}, "bond_angles_degrees": [90.6, 124.7, 139.8], "iao_charge_in_the_clean_stack": -0.9}, {"atom": "In101", "bonds_angstrom": {"O108": 2.105, "O113": 2.143, "P90": 2.62, "P95": 2.65}, "bond_angles_degrees": [86.7, 96.6, 99.0, 109.2, 127.1, 141.1], "iao_charge": 0.93, "iao_charge_in_the_clean_stack": 0.97}, {"atom": "O235", "bonds_angstrom": {"Al177": 1.726, "Al180": 1.737}, "bond_angles_degrees": [171.1], "iao_charge": -0.94, "iao_charge_in_the_clean_stack": -0.89}], "new_bonds_angstrom": {"In8–O175": 2.45, "In81–F263": 2.13, "In84–In99": 2.96, "In97–O112": 2.17, "In98–In99": 2.75, "In99–F263": 2.26, "Al143–O184": 1.78, "O165–Al213": 2.14, "Al218–O254": 2.04, "Al220–O228": 2.01}, "broken_bonds_angstrom": {"P94–In97": 3.6, "P96–In99": 4.06, "In99–O184": 3.83, "In101–O235": 3.03, "O112–Al143": 3.03, "O132–Al152": 2.63}, "largest_move_of_a_host_atom_angstrom": {"within 5 Å": 1.59, "beyond": 1.15}, "localised_orbitals": [{"eV": 1.48, "spin": "both", "filling": 1.0, "share_on_the_near_atoms": 0.56, "largest_shares": {"In84": 0.25, "In98": 0.12, "In99": 0.09, "P75": 0.08}}], "included_correction_for_periodic_images_eV": 0.14}], "higher_forms_with_the_passivant": {"charge +2": {"r²SCAN": [{"eV_higher": 0.17, "net_spin_moment_mu_B": 0, "new_bonds_angstrom": {"In84–F263": 2.18, "In98–O113": 2.18, "In99–F263": 2.27}, "broken_bonds_angstrom": {"In101–O113": 2.66}}, {"eV_higher": 0.22, "net_spin_moment_mu_B": 0, "new_bonds_angstrom": {"In84–F263": 2.23, "In98–F263": 2.2}}, {"eV_higher": 0.27, "net_spin_moment_mu_B": 0, "new_bonds_angstrom": {"In81–F263": 2.2, "In98–O113": 2.2, "In99–F263": 2.33}, "broken_bonds_angstrom": {"In101–O113": 2.56}}, {"eV_higher": 0.32, "net_spin_moment_mu_B": 0, "new_bonds_angstrom": {"In81–F263": 2.25, "In98–F263": 2.26}}]}, "charge +1": {"r²SCAN": [{"eV_higher": 0.55, "net_spin_moment_mu_B": 1, "new_bonds_angstrom": {"In81–F263": 2.21, "In84–F263": 2.19, "In98–O113": 2.25}}, {"eV_higher": 0.67, "net_spin_moment_mu_B": 1, "new_bonds_angstrom": {"In81–F263": 2.21, "In84–F263": 2.23}}]}, "charge 0": {"r²SCAN": [{"eV_higher": 0.95, "net_spin_moment_mu_B": 0, "new_bonds_angstrom": {"In81–F263": 2.22, "In84–In98": 3.06, "In99–F263": 2.28}}, {"eV_higher": 1.02, "net_spin_moment_mu_B": 0, "new_bonds_angstrom": {"In81–In99": 3.06, "In84–F263": 2.13, "In98–O113": 2.22, "In99–F263": 2.24, "Al143–O184": 1.8}, "broken_bonds_angstrom": {"In99–O184": 3.53, "In101–O113": 2.52, "O112–Al143": 2.93}}, {"eV_higher": 1.24, "net_spin_moment_mu_B": 0, "new_bonds_angstrom": {"In81–In98": 3.07, "In84–F263": 2.19, "In99–F263": 2.23}}, {"eV_higher": 1.38, "net_spin_moment_mu_B": 0, "new_bonds_angstrom": {"In81–In98": 3.2, "In84–F263": 2.14, "In98–F263": 2.17}}]}, "charge −1": {"r²SCAN": [{"eV_higher": 0.07, "net_spin_moment_mu_B": 1, "new_bonds_angstrom": {"In8–O175": 2.41, "In81–F263": 2.1, "In84–In99": 3.1, "In84–F263": 2.32, "In97–O112": 2.19, "In98–In99": 2.84, "In99–O137": 2.23, "Al143–O184": 1.78, "O165–Al213": 2.11, "Al218–O254": 2.02, "Al220–O228": 2.01}, "broken_bonds_angstrom": {"P94–In97": 3.5, "P96–In99": 4.15, "In99–O184": 3.74, "O112–Al143": 2.99, "O132–Al152": 2.6}}, {"eV_higher": 0.1, "net_spin_moment_mu_B": 1, "new_bonds_angstrom": {"In8–O175": 2.41, "In81–F263": 2.09, "In84–In99": 3.13, "In97–O112": 2.21, "In98–In99": 2.84, "In98–F263": 2.34, "In99–O137": 2.22, "Al143–O184": 1.78, "O165–Al213": 2.11, "Al218–O254": 2.02, "Al220–O228": 2.01}, "broken_bonds_angstrom": {"P94–In97": 3.44, "P96–In99": 4.14, "In99–O184": 3.71, "O112–Al143": 2.96, "O132–Al152": 2.6}}, {"eV_higher": 1.09, "net_spin_moment_mu_B": 1, "new_bonds_angstrom": {"In81–F263": 2.11, "In84–In98": 2.97, "In84–F263": 2.29}}, {"eV_higher": 1.15, "net_spin_moment_mu_B": 1, "new_bonds_angstrom": {"In81–In98": 3.19, "In84–F263": 2.15, "In98–F263": 2.17}}]}, "charge −2": {"r²SCAN": [{"eV_higher": 0.23, "net_spin_moment_mu_B": 0, "new_bonds_angstrom": {"In8–O175": 2.41, "In81–F263": 2.08, "In84–In99": 3.0, "In97–O112": 2.19, "In98–In99": 2.75, "In98–F263": 2.3, "In99–O137": 2.25, "Al143–O184": 1.79, "O165–Al213": 2.11, "Al218–O254": 2.03, "Al220–O228": 2.01}, "broken_bonds_angstrom": {"P94–In97": 3.53, "P96–In99": 4.22, "In99–O184": 3.75, "In101–O235": 2.92, "O112–Al143": 2.95, "O132–Al152": 2.61}}, {"eV_higher": 0.75, "net_spin_moment_mu_B": 0, "new_bonds_angstrom": {"In8–O175": 2.46, "In81–F263": 2.14, "In84–In98": 3.0, "In84–F263": 2.21, "In97–O112": 2.21, "Al143–O184": 1.79, "O165–Al213": 2.22, "O209–Al233": 2.18, "Al220–O228": 2.03}, "broken_bonds_angstrom": {"P75–In84": 2.99, "P94–In97": 3.44, "In99–O184": 3.51, "O112–Al143": 2.98}}, {"eV_higher": 0.85, "net_spin_moment_mu_B": 0, "new_bonds_angstrom": {"In81–In98": 2.99, "In81–F263": 2.37, "In84–In98": 3.17, "In99–F263": 2.08}}]}}, "charges_tried_and_not_held_with_the_passivant": {"r²SCAN": {"−3": "an electron lay in the stack's own empty states, wholly or in part", "−4": "the charge or a change of bonds went elsewhere in the stack"}}, "run_times": ["r²SCAN relaxation in our DFT code, 24 runs (262 to 263 atoms): 101 to 813 s each on 16 vCPUs (AMD EPYC, Intel Xeon, Intel Xeon 6975P-C).", "search of the defect's forms with the learned potential PET-MAD, 6 runs (261 to 263 atoms): 237 to 415 s each on 16 vCPUs (AMD EPYC, Intel Xeon).", "r²SCAN single point with a search for lower states in our DFT code, 5 runs (262 to 263 atoms): 168 to 933 s each on 16 vCPUs (AMD EPYC, Intel Xeon).", "r²SCAN rough single points on the proposed forms in our DFT code, 16 runs (261 to 263 atoms): 48 to 241 s each on 16 vCPUs (AMD EPYC, AMD EPYC 9755, Intel Xeon, Intel Xeon 6975P-C).", "r²SCAN relaxation in our DFT code, 98 runs (261 to 262 atoms): 13 to 84 s each on one H100.", "relaxations with a learned potential, and not DFT, 28 runs (261 to 263 atoms): 5 to 22 s each on one shared H100.", "r²SCAN single point with a search for lower states in our DFT code, 12 runs (261 to 262 atoms): 14 to 24 s each on one H100.", "HSE06 relaxation in our DFT code, 6 runs (262 to 263 atoms): 188 to 951 s each on 32 vCPUs (AMD EPYC, Intel Xeon).", "HSE06 single point with a search for lower states in our DFT code (262 atoms): 54 s on one H200.", "HSE06 relaxation in our DFT code, 16 runs (261 to 262 atoms): 21 to 44 s each on one H100.", "HSE06 single point with a search for lower states in our DFT code, 10 runs (261 to 262 atoms): 45 to 62 s each on one H100.", "HISS single point with a search for lower states in our DFT code, 10 runs (261 to 262 atoms): 62 to 83 s each on one H100.", "HISS single point with a search for lower states in our DFT code (262 atoms): 61 s on one H200.", "TASK single point with a search for lower states in our DFT code, 10 runs (261 to 262 atoms): 14 to 19 s each on one H100.", "TASK single point with a search for lower states in our DFT code (262 atoms): 163 s on 16 vCPUs (AMD EPYC).", "HSE06 single point with a search for lower states in our DFT code, 3 runs (263 atoms): 778 to 1,712 s each on 32 vCPUs (AMD EPYC, Intel Xeon)."]}